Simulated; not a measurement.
{"formula": "Cr4ZnGeN2", "space_group": "P-6m2", "property": "electric field gradients and quadrupole couplings", "method": {"name": "r²SCAN", "program": "dft", "known_error": "In our tests on 74 crystals, none a known magnet or with a U, 83 quadrupole couplings lay typically 10% from the measured ones, but small ones can be far off, and in four salts with nearly degenerate d orbitals Fe's Mössbauer splittings were mostly 1.6 to 3 times too large."}, "notes": ["The gradients are for atoms at rest. Vzz is the tensor's principal value of largest size. A coupling is the size of eQVzz/h, for the isotope's tabulated quadrupole moment Q (Stone, IAEA, INDC(NDS)-0833, 2021). A site's number counts its element's sites in the structure's order.", "The gradients are those of the magnetic state, whose order, uneven filling of the orbitals or slight distortion can give a site a gradient or an asymmetry that the structure's symmetry forbids. Where it makes a site's atoms differ, the largest is given. An NQR line leaves out the hyperfine field of that order, which would split it.", "The remaining notes are on the crystal's structure and ground state.", "r²SCAN can give a metal moments that are too large, or that the real one lacks, and can choose the wrong order."], "caution": "Some of these results are doubtful; see the notes after them.", "structure": {"cell": {"a": 2.901, "c": 12.865}, "sites": [["Cr", "2g", 0, 0, 0.3465], ["Cr", "2h", "1/3", "2/3", 0.1671], ["Zn", "1a", 0, 0, 0], ["Ge", "1d", "1/3", "2/3", 0.5], ["N", "2i", "2/3", "1/3", 0.255]], "relaxed_in": "r²SCAN", "starting_structure": "a calculated one from the Open Quantum Materials Database"}, "values": {"sites": {"Cr1": {"Vzz_1e21_V_per_m2": 0.97, "asymmetry": 0.31, "isotope": "53Cr", "quadrupole_coupling_size_MHz": 3.53, "highest_NQR_line_MHz": 1.79}, "Cr2": {"Vzz_1e21_V_per_m2": -0.66, "asymmetry": 0.23, "isotope": "53Cr", "quadrupole_coupling_size_MHz": 2.41, "highest_NQR_line_MHz": 1.21}, "Zn": {"Vzz_1e21_V_per_m2": -7.32, "asymmetry": 0.35, "isotope": "67Zn", "quadrupole_coupling_size_MHz": 21.6, "highest_NQR_line_MHz": 6.33}, "Ge": {"Vzz_1e21_V_per_m2": -16.1, "asymmetry": 0.23, "isotope": "73Ge", "quadrupole_coupling_size_MHz": 76.4, "highest_NQR_line_MHz": 12.7}, "N": {"Vzz_1e21_V_per_m2": -0.59, "asymmetry": 0.83, "Vzz_axis": "at right angles to c", "isotope": "14N", "quadrupole_coupling_size_MHz": 0.293, "highest_NQR_line_MHz": 0.281}}}, "ground_state": {"method": "r²SCAN", "program": "dft", "energy_above_hull_meV_per_atom": 102, "magnetic_order": "antiferromagnetic"}, "notes_on_the_results": {"notes": ["By Löwdin's projections, N's p orbital along the axis of Vzz holds 1.44 electrons, and the two across it 1.42 each on average. These counts move charge from anions to cations, so they compare only between sites with like neighbours, and to about 0.03 electron. In our tests an imbalance of under 0.2 electron followed the gradient poorly.", "At Cr1, Cr2, Zn and Ge, a coarser mesh of k-points may change the gradient by up to a quarter, or by 0.04 × 10²¹ V/m² where it is small.", "Where the asymmetry is near 1, Vzz's sign and axis say little.", "The remaining notes are on the crystal's structure and ground state.", "In its magnetic order, a distortion strains the crystal by up to 2.3% and shifts atoms by up to 0.10 Å, which is averaged out in the structure that is given."]}, "run_times": {"this_property": ["r²SCAN single point with electric field gradients, 2 runs (16 atoms, spin-polarised): 78 s (468 k-points) and 1.9 min (1,040 k-points) on 16 vCPUs (Intel Xeon).", "r²SCAN single point (16 atoms, 468 k-points, spin-polarised): 86 s on 16 vCPUs (Intel Xeon).", "Together these used 74 vCPU-minutes."]}}